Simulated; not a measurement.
{"formula": "Gd2AgSi3", "space_group": "Imm2", "property": "Bader charges", "method": {"name": "r²SCAN, with Bader's analysis of the density", "program": "our DFT code", "known_error": "In our tests on over 100 crystals, our DFT code's and VASP's mean charges of an element differed by 0.01 e in the median, and by about 0.3 e at most, in perchlorates, where our DFT code's match a calculation with all the electrons."}, "notes": ["Sites are numbered by element in the order of the structure's list, and are given only where an element's atoms differ by 0.05 e or more.", "A Bader charge is not an oxidation state: in a salt it's usually smaller, and in an alloy it also counts how the atoms share the space.", "Our own script averages the atoms' charges, and gives any maximum of the density on a bond between two like atoms of a non-metal or metalloid to those atoms.", "Electrons between the atoms, as in an electride, count as an atom's unless the density has a maximum there.", "The remaining notes are on the crystal's structure and ground state.", "r²SCAN can choose the wrong magnetic order in a metal."], "values": {"mean_charges_e": {"Gd": 1.53, "Ag": -0.92, "Si": -0.71}, "charges_of_unlike_sites_e": {"Si1": -0.75, "Si2": -0.47, "Si3": -0.91}, "mean_basin_volumes_Å3": {"Gd": 18.1, "Ag": 22.9, "Si": 20.8}}, "structure": {"cell": {"a": 4, "b": 4.237, "c": 14.332}, "sites": [["Gd", "2a", 0, 0, 0], ["Gd", "2b", 0, 0.5, 0.2672], ["Ag", "2a", 0, 0, 0.5953], ["Si", "2a", 0, 0, 0.4264], ["Si", "2b", 0, 0.5, 0.678], ["Si", "2b", 0, 0.5, 0.8391]], "relaxed_in": "r²SCAN", "starting_structure": "a calculated one, made by putting other elements into a structure from the Materials Project or the Crystallography Open Database and relaxing it with the learned potential PET-OMat"}, "ground_state": {"method": "r²SCAN", "program": "our DFT code", "energy_above_hull_meV_per_atom": 0, "magnetic_order": "antiferromagnetic"}, "run_times": {"this_property": ["Our DFT code, r²SCAN single point with Bader charges (12 atoms, 384 k-points, spin-polarised): 62 s on 16 vCPUs (Intel Xeon)."]}}